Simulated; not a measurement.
{"formula": "Sr2Au3Ga", "space_group": "Fmmm", "property": "plasma frequency and Fermi velocity", "method": {"name": "r²SCAN", "program": "The DFT code and BoltzTraP2 26.3.1", "known_error": "In our tests on 28 metals, its plasma frequencies missed the measured ones by 13% in the median and were mostly too high, most of all in the magnets Fe and FeSn, at 1.7 and 2.6 times the measured."}, "notes": ["BoltzTraP2 interpolated the bands from 5792 irreducible k-points. The sums over the Fermi surface are at 300 K, without spin–orbit coupling. The plasma frequency is Drude's, unscreened. All electrons are taken to have one mean free path λ, which isn't calculated. Correlations that make electrons heavier are left out."], "values": {"plasma_frequency_eV": 4.24, "rms_fermi_velocity_1e5_m_per_s": 5.29, "resistivity_times_mean_free_path_1e-16_ohm_m2": 17.4, "lowest_plasma_frequency_eV": 3.32, "highest_plasma_frequency_eV": 4.83, "resistivity_times_mean_free_path_along_best_axis_1e-16_ohm_m2": 13.9, "resistivity_times_mean_free_path_along_worst_axis_1e-16_ohm_m2": 25.8}, "structure": {"cell": {"a": 8.229, "b": 9.273, "c": 15.981}, "sites": [["Sr", "8f", 0.25, 0.25, 0.25], ["Sr", "8g", 0.2412, 0, 0], ["Au", "8i", 0, 0, 0.1733], ["Au", "16m", 0, 0.2374, 0.4132], ["Ga", "8i", 0, 0, 0.333]], "relaxed_in": "r²SCAN", "starting_structure": "a calculated one from the Alexandria database"}, "ground_state": {"method": "r²SCAN", "program": "dft", "energy_above_hull_meV_per_atom": 16, "magnetic_order": "none"}, "notes_on_the_results": {"notes": ["The plasma frequency is 4.83 eV along c, 4.43 along b and 3.32 along a, with a root mean square of 4.24. On their own k-mesh, these sums have 0.62 states per eV and atom at the Fermi level.", "The resistivity times λ is 13.9 × 10⁻¹⁶ Ω m² along c, 16.0 along b and 25.8 along a, with a harmonic mean of 17.4.", "The remaining notes are on the crystal's structure and ground state.", "Another structure of this formula, one from Alexandria in space group Pmm2, lies 11 meV per atom below the crystal."]}, "run_times": {"this_property": ["r²SCAN single point with band energies, 18 runs (12 atoms, 189 k-points): from 11 s (bands at 54 k-points) to 1.9 min (bands at 965 k-points) on 16 vCPUs, summing to 11 min.", "BoltzTraP2, band interpolation and Boltzmann transport, 5 runs (12 atoms, 6 bands): from 4 s (54 irreducible k-points) to 27 s (2,116 irreducible k-points) on 4 vCPUs (Intel Xeon), summing to 54 s.", "BoltzTraP2, band interpolation and Boltzmann transport (12 atoms, 6 bands, 5,792 irreducible k-points): 1.8 min on 32 vCPUs (Intel Xeon).", "Together these used 4.0 vCPU-hours."]}}